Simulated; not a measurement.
{"formula": "GeS", "space_group": "P4/m", "property": "band gap", "method": {"name": "HSE06, without phonons or spin–orbit coupling, but for the values that name the coupling", "program": "dft", "known_error": "In our tests on 150 semiconductors to which it gave 1 to 4 eV, HSE06 missed the measured gap by 0.3 eV on average, and was up to about 1 eV too narrow in ionic ones."}, "notes": ["HSE06's band edges were sought on its k-mesh, at points where the ground state's bands lie at or near their edges, and where its own levels pointed to a narrower gap. So a place that symmetry doesn't fix is usually taken from those bands, and is only rough.", "Coordinates of k are in the reciprocal axes of the conventional cell."], "values": {"band_gap_eV": 1.61, "gap_type": "indirect", "valence_top_at": "near k = (0.5, 0, 0.05)", "conduction_bottom_at": "near k = (0, 0, 0.37)", "least_direct_gap_eV": 1.72, "least_direct_gap_at": "near k = (0, 0, 0.37)", "band_gap_with_spin_orbit_eV": 1.61}, "measured": ["Measured on GeS (Pnma): band gap 1.59 eV (single crystal, room-temperature absorption).", "Measured on GeS (Pnma): band gap 1.6 eV.", "Measured on GeS (Pnma): smallest direct gap 1.6 eV (single crystal, room-temperature absorption).", "Measured on GeS (Pnma): smallest direct gap 1.59 eV (single crystal, 295 K, photoreflectance)."], "structure": {"cell": {"a": 10.759, "c": 3.466}, "sites": [["Ge", "4j", 0.0785, 0.1887, 0], ["Ge", "4k", 0.2095, 0.5946, 0.5], ["S", "4j", 0.2827, 0.2963, 0], ["S", "4k", 0.0051, 0.3184, 0.5]], "relaxed_in": "r²SCAN+rVV10", "starting_structure": "a calculated one from the Alexandria database"}, "ground_state": {"method": "r²SCAN+rVV10", "program": "dft", "energy_above_hull_meV_per_atom": 105, "band_gap_eV": 1.14, "magnetic_order": "none"}, "notes_on_the_results": {"notes": ["Spin–orbit coupling doesn't change the gap in r²SCAN on this structure, and so is taken not to change HSE06's.", "The remaining notes are on the crystal's structure and ground state.", "Another structure of this formula, a measured one (COD 2107064) in space group Pnma, whose strongest bonds, judged by their lengths, form layers, lies 85 meV per atom below the crystal."]}, "run_times": {"this_property": ["HSE06 single point with band energies (16 atoms, 72 k-points, bands at 8 k-points): 33 s on 16 vCPUs (AMD EPYC).", "r²SCAN single point, 2 runs (16 atoms): 9 s (32 k-points) and 18 s (108 k-points) on 4 vCPUs (AMD EPYC).", "r²SCAN single point with band energies, 3 runs (16 atoms, 32 k-points): from 9 s (bands at 30 k-points) to 14 s (bands at 46 k-points) on 16 vCPUs (AMD EPYC), summing to 33 s.", "r²SCAN+SOC single point with band energies (16 atoms, 32 k-points, with a search for the band edges over many further k-points): 20 s on 16 vCPUs (AMD EPYC).", "Together these used 25 vCPU-minutes.", "Of these, the runs added for a study of the band edges with spin–orbit coupling (methods run: r²SCAN, r²SCAN+SOC) used 16 vCPU-minutes.", "A calculation may also rest on runs that weren't added for it."]}}